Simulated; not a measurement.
{"material": "amorphous Si₈₇Al₁₃ oxide", "family": "silicate glasses and oxynitrides", "design": {"base": "Si", "second": "Al", "second_percent": 13, "third": null, "third_percent": 0, "fourth": null, "fourth_percent": 0, "nitrogen": 0}, "nominal_atomic_percent": {"Al": 4.43, "O": 65.93, "Si": 29.64}, "method": "One cell of this glass, which learned potentials quenched from the melt and DFT then relaxed. One cell's values scatter about the glass's. Springs kept the hot anions from pairing. So fast a quench leaves more disorder than a real glass has, and the composition may really crystallise or unmix. VASP then calculated the cells in r²SCAN+rVV10 at one k-point, without spin. A cell counts as relaxed if no force is over 0.15 eV/Å. A learned potential proposes how the ions follow a strain or a field, and directions in which it slides are pinned. That can leave one cell's modulus a fifth too high. The moduli are Voigt's averages, an upper bound. Neighbours are counted within 1.32 times the cation's usual distance to its three nearest anions, and their means are over the cations. The mean bond length averages each kind of bond's median. The formation energy is from the elements' crystals and molecules, whose runs had their own cutoff and k-meshes, with no correction. The electrons' responses are plain r²SCAN's. The spectrum is of independent electrons on a finer mesh, with the empty bands raised by HSE06's shift. Tauc's line is fitted where α is 30,000 to 200,000 per cm, and no gap is given where it ends well below the cells' lowest transitions. The index is at 633 nm, from ε∞ in a finite field, with that spectrum's dispersion.", "check_against_measurements": {"summary": "Against measurements on dense films and bulk glasses of oxides and oxynitrides, this method's mean error, and its root-mean-square error in a change, were: density 1% low and 5% (45 cases); Young's modulus 18% low and 21% (29 cases); index 1% high and 3% (34 cases); dielectric constant κ 3% low and 37% (76 cases); Tauc gap 13% low and 23% (31 cases, and 1 with no value). Over amorphous materials of all sorts, they were 1% high and 2% for 50 bond lengths, and 1% high and 13% for 53 coordination numbers. No formation energy or thermal conductivity was compared.", "properties": {"density": {"bar": "met", "least_change_taken_as_resolved": "12%"}, "Young's modulus": {"bar": "missed, with an error in a change of 21% (23% among films), against a bar of 11% and 64% for predicting no change", "least_change_taken_as_resolved": "26%"}, "refractive index": {"bar": "missed, with an error in a change of 4.1% among films, against a bar of 3.5% and 19% for predicting no change", "least_change_taken_as_resolved": "7%"}, "dielectric constant κ": {"bar": "missed, with an error in a change of 37% (45% among films), against a bar of 15% and 90% for predicting no change", "least_change_taken_as_resolved": "57%"}, "Tauc gap": {"bar": "missed, with an error in a change of 23%, against a bar of 9% and 39% for predicting no change", "least_change_taken_as_resolved": "26%"}, "mean bond length": {"bar": "missed, with an error in a change of 2.7% among films, against a bar of 2% and 22% for predicting no change", "least_change_taken_as_resolved": "4%"}, "mean coordination number": {"bar": "missed, with an error in a change of 13% (15% among films), against a bar of 10% and 69% for predicting no change", "least_change_taken_as_resolved": "17%"}}}, "atoms_in_the_cell": {"Al": 4, "O": 66, "Si": 30}, "density_g_per_cm3": 2.22, "youngs_modulus_gpa": 67.118, "mean_coordination": 4.029, "mean_bond_length_angstrom": 1.637, "formation_energy_ev_per_atom": -2.984, "static_dielectric_constant": 3.955, "refractive_index": 1.464, "tauc_gap_ev": 7.534, "bulk_modulus_gpa": 40.394, "shear_modulus_gpa": 27.438, "electronic_dielectric_constant": 2.121, "hse06_gap_between_levels_at_gamma_ev": 6.38, "failures": [], "structure_from_the_learned_potential": {"cubic_cell_side_angstrom": 11.455, "positions_angstrom": {"Al": [[5.042, 8.661, 9.803], [4.173, 10.332, 0.289], [6.98, 10.676, 9.879], [4.89, 2.049, 0.003]], "O": [[0.002, 1.715, 2.107], [10.619, 8.111, 7.065], [3.211, 5.817, 0.832], [3.38, 9.628, 10.287], [2.704, 6.414, 6.859], [10.148, 3.972, 1.91], [4.886, 10.807, 5.553], [6.554, 1.368, 2.589], [10.884, 0.797, 10.517], [5.817, 5.554, 1.065], [6.163, 7.991, 1.989], [9.065, 1.786, 3.208], [3.322, 8.871, 6.352], [4.29, 2.308, 9.838], [4.664, 4.863, 10.241], [3.81, 9.298, 1.618], [0.591, 4.982, 6.417], [4.123, 0.971, 3.585], [0.346, 3.6, 8.687], [4.401, 7.768, 8.464], [8.62, 11.067, 10.915], [4.33, 4.028, 7.738], [10.859, 6.179, 2.954], [4.601, 8.548, 4.093], [5.704, 10.141, 10.907], [1.74, 6.064, 4.363], [11.451, 1.258, 5.156], [6.776, 0.564, 8.845], [2.956, 4.129, 5.555], [8.295, 10.867, 2.072], [1.548, 0.172, 0.667], [6.66, 9.145, 8.924], [10.723, 10.731, 1.335], [5.959, 8.493, 6.321], [8.134, 7.479, 7.472], [9.22, 1.881, 0.7], [7.853, 10.115, 6.951], [6.506, 3.342, 8.9], [0.531, 10.193, 5.889], [1.666, 7.713, 11.09], [1.714, 1.313, 9.721], [7.708, 11.428, 4.549], [9.295, 8.772, 0.52], [9.274, 0.691, 6.465], [1.859, 8.305, 8.517], [10.196, 3.186, 6.653], [0.092, 8.072, 4.524], [9.708, 6.17, 0.505], [2.454, 0.345, 5.444], [0.87, 10.13, 10.101], [2.312, 2.411, 7.433], [10.043, 5.599, 7.922], [5.728, 10.462, 2.755], [9.647, 7.556, 9.623], [4.986, 7.574, 11.112], [1.004, 11.081, 3.342], [6.594, 1.823, 11.105], [8.726, 2.03, 9.574], [4.359, 3.376, 0.971], [7.482, 7.169, 11.188], [0.028, 1.189, 7.763], [4.442, 1.96, 6.008], [4.473, 0.558, 0.985], [1.539, 7.468, 2.226], [9.606, 9.732, 5.148], [0.689, 5.465, 0.773]], "Si": [[0.921, 0.21, 10.595], [9.367, 1.17, 10.743], [10.711, 5.432, 1.525], [0.986, 11.436, 4.947], [2.014, 5.419, 5.805], [7.915, 0.634, 3.092], [7.129, 8.747, 7.387], [4.696, 9.189, 5.575], [5.193, 0.499, 2.499], [9.643, 7.177, 8.018], [3.538, 3.126, 6.677], [4.003, 0.652, 5.174], [7.065, 1.985, 9.559], [8.608, 10.864, 5.759], [9.233, 10.305, 0.913], [3.094, 7.805, 7.566], [9.992, 2.392, 2.019], [1.838, 6.632, 0.845], [5.043, 8.99, 2.604], [10.935, 8.972, 5.703], [10.576, 1.615, 6.488], [1.124, 2.161, 8.46], [10.998, 4.365, 7.46], [1.922, 8.891, 10.016], [0.704, 6.969, 3.529], [9.061, 7.387, 11.144], [4.911, 3.655, 9.193], [4.477, 4.877, 0.423], [6.127, 7.077, 0.632], [0.487, 0.183, 1.924]]}}, "structure_relaxed_by_dft": {"cubic_cell_side_angstrom": 11.45, "positions_angstrom": {"Al": [[5.037, 8.669, 9.796], [4.162, 10.336, 0.284], [6.979, 10.67, 9.875], [4.891, 2.051, 0.005]], "O": [[0.013, 1.704, 2.095], [10.605, 8.115, 7.068], [3.213, 5.829, 0.846], [3.372, 9.629, 10.28], [2.71, 6.401, 6.852], [10.155, 3.963, 1.902], [4.883, 10.797, 5.551], [6.554, 1.374, 2.581], [10.882, 0.786, 10.513], [5.816, 5.552, 1.058], [6.161, 7.995, 1.974], [9.075, 1.775, 3.211], [3.313, 8.861, 6.34], [4.295, 2.307, 9.83], [4.648, 4.862, 10.241], [3.801, 9.301, 1.612], [0.595, 4.98, 6.421], [4.126, 0.975, 3.585], [0.347, 3.598, 8.696], [4.391, 7.779, 8.461], [8.611, 11.059, 10.909], [4.33, 4.031, 7.734], [10.85, 6.181, 2.951], [4.599, 8.544, 4.082], [5.693, 10.144, 10.896], [1.735, 6.061, 4.356], [11.439, 1.249, 5.154], [6.78, 0.564, 8.841], [2.952, 4.116, 5.544], [8.288, 10.862, 2.076], [1.554, 0.144, 0.666], [6.652, 9.14, 8.921], [10.719, 10.714, 1.344], [5.952, 8.483, 6.316], [8.124, 7.465, 7.477], [9.22, 1.868, 0.7], [7.846, 10.101, 6.949], [6.509, 3.355, 8.905], [0.539, 10.188, 5.903], [1.659, 7.711, 11.08], [1.72, 1.313, 9.727], [7.691, 11.427, 4.555], [9.278, 8.765, 0.524], [9.266, 0.69, 6.475], [1.85, 8.29, 8.506], [10.197, 3.185, 6.654], [0.089, 8.071, 4.531], [9.702, 6.167, 0.504], [2.456, 0.358, 5.444], [0.858, 10.119, 10.081], [2.317, 2.413, 7.435], [10.043, 5.599, 7.927], [5.723, 10.462, 2.746], [9.646, 7.562, 9.619], [4.977, 7.576, 11.101], [1.012, 11.06, 3.348], [6.593, 1.827, 11.098], [8.73, 2.036, 9.568], [4.354, 3.373, 0.971], [7.476, 7.158, 11.167], [0.037, 1.184, 7.763], [4.453, 1.956, 6.015], [4.472, 0.563, 0.981], [1.528, 7.481, 2.225], [9.607, 9.745, 5.142], [0.693, 5.467, 0.774]], "Si": [[0.923, 0.202, 10.587], [9.367, 1.166, 10.734], [10.706, 5.428, 1.523], [0.989, 11.427, 4.952], [2.013, 5.411, 5.796], [7.911, 0.637, 3.097], [7.121, 8.735, 7.385], [4.69, 9.179, 5.566], [5.192, 0.507, 2.493], [9.639, 7.175, 8.018], [3.542, 3.124, 6.673], [4.005, 0.654, 5.175], [7.071, 1.989, 9.551], [8.599, 10.864, 5.761], [9.225, 10.298, 0.916], [3.088, 7.797, 7.556], [9.996, 2.384, 2.018], [1.836, 6.641, 0.848], [5.038, 8.989, 2.595], [10.929, 8.975, 5.707], [10.57, 1.611, 6.492], [1.131, 2.159, 8.464], [10.996, 4.363, 7.465], [1.915, 8.885, 10.003], [0.698, 6.973, 3.53], [9.055, 7.383, 11.135], [4.912, 3.661, 9.187], [4.467, 4.88, 0.43], [6.124, 7.076, 0.62], [0.495, 0.169, 1.927]]}}, "run_times": ["melt and quench on the learned potential PET-MAD-S 1.6 (with VASP's single points, to correct its pressure), 5 runs (97 to 100 atoms): 4,462 to 6,325 s each on 4 vCPUs (AMD EPYC).", "r²SCAN+rVV10 relaxation in VASP, 6 runs (97 to 102 atoms): 259 to 662 s each on 16 vCPUs (AMD EPYC, Intel Xeon).", "r²SCAN response to a field in VASP, 4 runs (97 to 102 atoms): 709 to 1,346 s each on 16 vCPUs (AMD EPYC, Intel Xeon).", "r²SCAN+rVV10 force constants in VASP, 4 runs (97 to 102 atoms): 455 to 784 s each on 16 vCPUs (AMD EPYC).", "r²SCAN+rVV10 elastic constants in VASP, 6 runs (97 to 102 atoms): 612 to 1,342 s each on 16 vCPUs (AMD EPYC, Intel Xeon).", "HSE06 levels in VASP, 4 runs (97 to 102 atoms): 96 to 162 s each on 16 vCPUs (AMD EPYC).", "r²SCAN optical spectrum in VASP, 4 runs (97 to 102 atoms): 371 to 768 s each on 16 vCPUs (AMD EPYC, Intel Xeon).", "r²SCAN response to a field in VASP (again, by damped steps, as the Born charges had missed their sum rule), 3 runs (97 to 102 atoms): 1,264 to 1,522 s each on 16 vCPUs (AMD EPYC).", "melt and quench on the learned potential PET-MAD-S 1.6 (102 atoms): 3,644 s on 4 vCPUs (Intel Xeon)."]}